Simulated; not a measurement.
{"formula": "Rb6HBr3Cl2", "space_group": "C2/m", "property": "relaxed structure and formation energy", "method": {"name": "r²SCAN+rVV10", "program": "dft"}, "notes": ["A learned potential took the relaxation's first steps, and DFT finished it. No distortion of lower symmetry was looked for, except any that an order of spins or orbitals brings, so the crystal may be unstable against one.", "The hull is built from a list of measured and predicted phases of these elements, in the same method. Most of those were relaxed by a learned potential and then loosely by DFT, which in a few left the potential's cell as it was.", "A label such as Rb1 counts that element's sites, in the structure's order.", "The formation energy is relative to bcc Rb, H₂ molecules, solid Br₂ and Cl₂ molecules.", "Our list of phases has no other structure of this formula, so none was compared.", "The gap in r²SCAN+rVV10 is typically 20 to 30% too narrow, by our tests."], "values": {"formation_energy_eV_per_atom": -1.784, "energy_above_hull_meV_per_atom": 15, "cohesive_energy_eV_per_atom": 2.98, "band_gap_eV": 3.97, "gap_is_direct": false, "least_direct_gap_eV": 4.09, "density_g_per_cm3": 3.14, "volume_Å3_per_atom": 36.33, "magnetic_order": "none", "dimensions_of_bonding": 3, "is_polar": false, "nearest_neighbours_Å": {"Rb–H": 3.15, "Rb–Cl": 3.27, "Rb–Br": 3.36}, "neighbours": {"Rb1": "1 H at 3.16 Å, 2 Cl at 3.27 Å and 3 Br (2 at 3.39 and 1 at 3.47 Å) [RbHCl₂Br₃ octahedron, uneven bonds, angles 87 to 93°]", "Rb2": "1 H at 3.15 Å, 2 Cl at 3.27 and 3.28 Å and 3 Br (1 at 3.36, 1 at 3.37 and 1 at 3.44 Å) [RbHCl₂Br₃ octahedron, uneven bonds, angles 86 to 94°]", "H": "6 Rb (4 at 3.15 and 2 at 3.16 Å)", "Br1": "6 Rb (4 at 3.36 and 2 at 3.47 Å)", "Br2": "6 Rb (2 at 3.37, 2 at 3.39 and 2 at 3.44 Å)", "Cl": "6 Rb (4 at 3.27 and 2 at 3.28 Å)"}, "lowest_mixture_of_other_formulas": [{"formula": "RbBr", "space_group": "Pm-3m", "share_of_atoms": 0.5, "formation_energy_eV_per_atom": -1.985, "structure_is_from": "the Materials Project"}, {"formula": "RbCl", "space_group": "Pm-3m", "share_of_atoms": 0.333, "formation_energy_eV_per_atom": -2.282, "structure_is_from": "the Materials Project"}, {"formula": "RbH", "space_group": "Fm-3m", "share_of_atoms": 0.167, "formation_energy_eV_per_atom": -0.279, "structure_is_from": "the Materials Project"}], "energy_above_that_mixture_meV_per_atom": 15}, "structure": {"cell": {"a": 8.111, "b": 14.037, "c": 8.123, "beta": 109.48}, "sites": [["Rb", "4i", 0.2439, 0, 0.7667], ["Rb", "8j", 0.2374, 0.1608, 0.2304], ["H", "2a", 0, 0, 0], ["Br", "2d", 0, 0.5, 0.5], ["Br", "4h", 0, 0.1709, 0.5], ["Cl", "4g", 0, 0.3341, 0]], "relaxed_in": "r²SCAN+rVV10", "before_relaxation": {"source": "a calculated one from the Alexandria database", "space_group": "C2/m", "cell": {"a": 8.291, "b": 14.358, "c": 8.321, "beta": 109.43}, "sites": [["Rb", "4i", 0.2444, 0, 0.7669], ["Rb", "8j", 0.2388, 0.1613, 0.2327], ["H", "2a", 0, 0, 0], ["Br", "2d", 0, 0.5, 0.5], ["Br", "4h", 0, 0.1691, 0.5], ["Cl", "4g", 0, 0.3338, 0]]}}, "notes_on_the_results": {"notes": ["The RbBr in the mixture lies 3 meV per atom below its usual form, which is in space group Fm-3m (COD 9009737).", "The RbCl in the mixture lies 5 meV per atom below its usual form, which is in space group Fm-3m (COD 9009736).", "No moments survive from a start with parallel spins.", "The band gap is indirect, from the zone-boundary point k = (0, 0, 0.5) to Γ. The least direct gap lies at Γ. Here k is in the reciprocal axes of the conventional cell."], "on_the_method": {"known_error": "On compounds with a large volume per atom in our tests, it missed measured formation enthalpies by 0.06 eV per atom and volumes by 1.7% on average. Its competing phases and elements may have used any of our builds. Put on one zero, their energies agreed within 0.13 meV per atom in nine of ten, but about one magnetic run in fifty ended in another state."}}, "run_times": {"relaxation_and_ground_state": ["The learned potential PET-MAD, first guess at the structure, which DFT may not use (12 atoms): 9 s on 4 vCPUs (AMD EPYC).", "r²SCAN+rVV10 single point (12 atoms, 3×3×3 k-mesh, spin-polarised): 27 s on 4 vCPUs (Intel Xeon).", "r²SCAN+rVV10 relaxation, 2 runs (12 atoms): 10 s (100 k-points, 2 steps) and 13 s (3×3×3 k-mesh, 5 steps) on 16 vCPUs (Intel Xeon).", "r²SCAN+rVV10 single point with band energies, 2 runs (12 atoms, 3×3×3 k-mesh): 10 s (bands at 44 k-points) and 14 s (bands at 75 k-points) on 16 vCPUs (Intel Xeon).", "Together these used 15 vCPU-minutes."]}}